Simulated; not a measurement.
{"title": "Y dissolved in Hf", "series": ["Guests in Hf, on the host's site", "Y in elemental metals, on the host's site"], "method": "Plane-wave PAW DFT in our DFT code, in a neutral periodic cell of the ideal crystal, of fixed size, at 0 K, with no zero-point energy or spin–orbit coupling. The learned potential PET-MAD-S 1.6 proposed starting structures, and gives none of the values. r²SCAN relaxed them with quicker settings: a 2×2×2 k-mesh, a smearing of 0.2 eV, coarser grids, larger cores for a host's late metals, and plane waves that fade out around 390 eV. r²SCAN's energies are single points at those structures, on a 5×5×5 mesh (interpolated from a coarser one) with that cutoff at 390 eV and a search for lower electronic and magnetic states, and are extrapolated from a smearing of 0.1 eV to none. PBEsol, RPBE and optB86b-vdW gave single points on the coarse mesh, with spin only where r²SCAN has moments and with those structures stretched to each one's own lattice, and take r²SCAN's correction for the mesh.", "definitions": "A solution energy is that of putting one guest atom in the crystal, and is positive where that costs energy. The guest comes from hexagonal close-packed Y. A removed host atom joins the host. A relaxation volume is by how much the defect would swell the crystal at a fixed shape (which the bulk modulus also assumes), from the cell's pressure. The strain energy is roughly what that swelling would take off the solution energy, and hasn't been taken off. A route's highest saddle includes the making of any vacancy, and so is its activation energy in equilibrium, along its easiest direction. Routes and sites that aren't listed aren't compared, and may be lower.", "known_errors": "These solution energies haven't been checked against measurements. In metals, solutes' activation energies by vacancies were on average 6% off the measured ones, and their differences 74%. That misses our mark for the differences. In tests, a final mesh 1.6 times as dense moved 9 solution energies by 0.03 eV on average (0.9% of their size, and 0.06 eV at most). Cells of twice the size moved 15 solution energies by 0.05 eV on average (1.4% of their size, and 0.19 eV at most). VASP in our DFT code's place moved 9 solution energies by 0.01 eV on average (0.3% of their size, and 0.03 eV at most).", "host": {"name": "Hf", "structure": "hexagonal close-packed", "space_group": "P6_3/mmc (194)", "r²SCAN lattice constants, Å": [3.199, 3.199, 5.047], "r²SCAN bulk modulus, GPa": 110, "supercell": "96 sites, at least 12.79 Å from their images"}, "sites": {"on the Hf site": {"solution energy, eV": {"r²SCAN": 0.48, "PBEsol": 0.4, "RPBE": 0.43, "optB86b-vdW": 0.38}, "agreement": "r²SCAN, PBEsol, RPBE and optB86b-vdW put it from 0.38 to 0.48 eV, a spread of 21% of r²SCAN's value.", "in r²SCAN": {"guest's nearest atoms' distances, Å": {"Hf": [3.18, 3.18, 3.19, 3.19, 3.19, 3.19, 3.24, 3.24, 3.24, 3.25, 3.25, 3.25]}, "guest's moment, μB": 0.0, "relaxation volume, Å³": 7.1, "those distances in the perfect crystal, Å": {"Hf": [3.13, 3.13, 3.13, 3.13, 3.13, 3.13, 3.2, 3.2, 3.2, 3.2, 3.2, 3.2]}, "guest's distance from the site, Å": 0.0, "largest move of a host atom, Å": 0.07, "strain energy of the fixed cell, eV": 0.01, "atoms around the guest (x y z from it, Å)": "Hf -1.65 -0.95 -2.55; Hf 0.00 1.90 -2.55; Hf 1.65 -0.95 -2.55; Hf 0.00 1.90 2.56; Hf -1.64 -0.95 2.56; Hf 1.65 -0.95 2.56; Hf -1.63 -2.80 0.00; Hf 3.24 -0.01 0.00; Hf 1.63 -2.80 0.00; Hf 1.61 2.82 0.00; Hf -3.25 -0.01 0.00; Hf -1.62 2.82 0.00"}}}, "compared": {"each route's highest saddle over the guest on its lowest site, eV": {"by vacancies": {"r²SCAN": 3.41, "PBEsol": 3.15, "RPBE": 3.06, "optB86b-vdW": 3.13}}}, "run_times": ["r²SCAN relaxation of the perfect supercell, in our DFT code (96 atoms): 105 s on 16 vCPUs (AMD EPYC).", "r²SCAN single points at the full cutoff, on the fine mesh with a search for lower electronic states, and on the coarse mesh, in our DFT code (96 atoms): 1,167 s on 32 vCPUs (AMD EPYC).", "single points in PBEsol, RPBE, optB86b-vdW, in our DFT code (96 atoms): 333 s on 8 vCPUs (AMD EPYC).", "relaxations of a reference crystal or molecule in each functional, in our DFT code, 4 runs (2 atoms): 8 to 22 s each on 8 vCPUs (AMD EPYC, Intel Xeon).", "a search for single sites' forms with the learned potential PET-MAD-S 1.6, which only proposes structures (96 atoms): 48 s on 4 vCPUs (Intel Xeon).", "r²SCAN relaxations of one site, in our DFT code (96 atoms): 134 s on 8 vCPUs (AMD EPYC 9755).", "r²SCAN single points at the full cutoff, on the fine mesh with a search for lower electronic states, and on the coarse mesh, in our DFT code (96 atoms): 51 s on one H100.", "single points in PBEsol, RPBE, optB86b-vdW, in our DFT code (96 atoms): 16 s on one H100."]}